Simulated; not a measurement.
{"material": "amorphous Ga₀.₆Mg₀.₄O₁.₁₁N₀.₁₂ on GaN", "family": "amorphous insulators on GaN and silicon carbide", "design": {"channel": "GaN", "host": "Ga", "guest": "Mg", "share": 0.4, "nitrogen": 0.1}, "what": "one periodic stack of amorphous Ga₀.₆Mg₀.₄O₁.₁₁N₀.₁₂ and GaN(0001), with two interfaces", "formula": "Ga156Mg24H18N128O75", "method": "Quenched from the melt with the learned potential PET-MAD, and partly relaxed in r²SCAN with the channel's inner planes held. The barriers use this stack's line-up, HSE06 edges for the channel, and dielectric-dependent PBE0 edges for the vibrating glass. The channel is two mirrored halves, whose backs are capped with hydrogen and face each other across a gap.", "check_against_measurements": {"summary": "Barriers for holes were compared with 18 photoemission values from three groups, mostly of simple oxides on GaN. A change of insulator within one group's values was 0.63 eV off, against 1.03 eV for predicting no change, but among the metal oxides alone it was hardly better than predicting no change. Barriers for electrons failed the same check (1.6 eV off, no better than no change), and oxynitrides, the interface's own dipole and the other properties are unchecked.", "properties": {"barrier for holes": {"bar": "missed, with an error in a change of 0.63 eV, where 0.5 was allowed and predicting no change gives 1.03", "least_change_taken_as_resolved": "0.65 eV"}}, "failed": {"barrier for electrons": "an error in a change of 1.63 eV, against a bar of 0.50 and 1.60 for predicting no change"}}, "known_limit": "Against 12 measured cases on GaN and SiC, ten of this method's conduction edges were within about 0.8 eV, as often high as low. MgO's was about 3 eV too low, and that of an oxide of Al and Ti 1.5 eV too high. So a change in the barrier for electrons between insulators was no better than predicting none.", "caveats": ["By our own rule, a cell is partly crystallised if its cations' strongest Bragg peak is over half a perfect crystal's. Glassy ones have 0.15 to 0.4 of it, and some lie between.", "The hybrid's gaps of these glasses can miss those of real films by about 2 eV either way. Silica's is 9.9 eV against a measured 8.9 (Afanas'ev and Stesmans, 2000), and MgO's barriers on GaN are 2.3 eV for holes and 0.1 for electrons, against a measured 1.2 and 2.8 (Supardan and colleagues, 2019)."], "against_photoemission": "This very pair wasn't compared. In the check's Ga₂O₃ on GaN, the insulator's conduction edge over the channel's valence edge is 0.38 eV below one group's measured value, and the barrier for holes is within 0.1 eV of one group's measured value. Nitrogen moves the valence edge, and this design may miss by another amount.", "quench_ps": 13.8, "partly_crystallised": false, "strongest_bragg_peak_of_the_cations": 0.32, "barriers_ev": {"electrons": 0.674, "holes": 0.642}, "r2scan_gap_at_one_k_point_ev": 1.333, "largest_force_left_ev_angstrom": 0.082, "structure_from_learned_potential": {"lattice_angstrom": [[9.567, 5.524, 0.0], [-9.567, 5.524, 0.0], [0.0, 0.0, 48.367]], "sites_fractional": [["Ga", 0.996, 0.4961, 0.5774], ["Ga", 0.1638, 0.8326, 0.5801], ["Ga", 0.9986, 0.9993, 0.5809], ["Ga", 0.1649, 0.336, 0.5809], ["Ga", 0.3297, 0.6691, 0.5791], ["Ga", 0.3339, 0.1654, 0.5807], ["Ga", 0.4941, 0.4983, 0.5809], ["Ga", 0.6648, 0.8317, 0.5801], ["Ga", 0.4984, 0.9975, 0.5822], ["Ga", 0.6639, 0.3341, 0.578], ["Ga", 0.8289, 0.6647, 0.5781], ["Ga", 0.8327, 0.1652, 0.5792], ["N", 0.1616, 0.6673, 0.5663], ["N", 0.3322, 0.9983, 0.5679], ["N", 0.1667, 0.167, 0.5685], ["N", 0.3292, 0.501, 0.5666], ["N", 0.4991, 0.8347, 0.5668], ["N", 0.4952, 0.3313, 0.5666], ["N", 0.6614, 0.6637, 0.5668], ["N", 0.834, 0.9986, 0.5668], ["N", 0.6636, 0.1645, 0.5674], ["N", 0.8305, 0.4989, 0.5653], ["N", 0.999, 0.8344, 0.5671], ["N", 0.9985, 0.3304, 0.5659], ["Ga", 0.1665, 0.6672, 0.526], ["Ga", 0.3338, 0.9999, 0.5269], ["Ga", 0.1668, 0.1669, 0.5271], ["Ga", 0.3328, 0.4999, 0.5266], ["Ga", 0.5002, 0.834, 0.5266], ["Ga", 0.4989, 0.3332, 0.5264], ["Ga", 0.6652, 0.666, 0.5265], ["Ga", 0.8336, 0.9995, 0.5265], ["Ga", 0.666, 0.1657, 0.5266], ["Ga", 0.833, 0.4999, 0.5255], ["Ga", 0.0004, 0.834, 0.5264], ["Ga", 0.0002, 0.3325, 0.526], ["N", 0.0, 0.5, 0.5132], ["N", 0.1667, 0.8333, 0.5132], ["N", 0.0, 0.0, 0.5132], ["N", 0.1667, 0.3333, 0.5132], ["N", 0.3333, 0.6667, 0.5132], ["N", 0.3333, 0.1667, 0.5132], ["N", 0.5, 0.5, 0.5132], ["N", 0.6667, 0.8333, 0.5132], ["N", 0.5, 0.0, 0.5132], ["N", 0.6667, 0.3333, 0.5132], ["N", 0.8333, 0.6667, 0.5132], ["N", 0.8333, 0.1667, 0.5132], ["Ga", 0.0, 0.5, 0.4727], ["Ga", 0.1667, 0.8333, 0.4727], ["Ga", 0.0, 0.0, 0.4727], ["Ga", 0.1667, 0.3333, 0.4727], ["Ga", 0.3333, 0.6667, 0.4727], ["Ga", 0.3333, 0.1667, 0.4727], ["Ga", 0.5, 0.5, 0.4727], ["Ga", 0.6667, 0.8333, 0.4727], ["Ga", 0.5, 0.0, 0.4727], ["Ga", 0.6667, 0.3333, 0.4727], ["Ga", 0.8333, 0.6667, 0.4727], ["Ga", 0.8333, 0.1667, 0.4727], ["N", 0.1667, 0.6667, 0.4595], ["N", 0.3333, 1.0, 0.4595], ["N", 0.1667, 0.1667, 0.4595], ["N", 0.3333, 0.5, 0.4595], ["N", 0.5, 0.8333, 0.4595], ["N", 0.5, 0.3333, 0.4595], ["N", 0.6667, 0.6667, 0.4595], ["N", 0.8333, 1.0, 0.4595], ["N", 0.6667, 0.1667, 0.4595], ["N", 0.8333, 0.5, 0.4595], ["N", 0.0, 0.8333, 0.4595], ["N", 1.0, 0.3333, 0.4595], ["Ga", 0.1667, 0.6667, 0.419], ["Ga", 0.3333, 1.0, 0.419], ["Ga", 0.1667, 0.1667, 0.419], ["Ga", 0.3333, 0.5, 0.419], ["Ga", 0.5, 0.8333, 0.419], ["Ga", 0.5, 0.3333, 0.419], ["Ga", 0.6667, 0.6667, 0.419], ["Ga", 0.8333, 1.0, 0.419], ["Ga", 0.6667, 0.1667, 0.419], ["Ga", 0.8333, 0.5, 0.419], ["Ga", 0.0, 0.8333, 0.419], ["Ga", 1.0, 0.3333, 0.419], ["N", 0.0, 0.5, 0.4058], ["N", 0.1667, 0.8333, 0.4058], ["N", 0.0, 0.0, 0.4058], ["N", 0.1667, 0.3333, 0.4058], ["N", 0.3333, 0.6667, 0.4058], ["N", 0.3333, 0.1667, 0.4058], ["N", 0.5, 0.5, 0.4058], ["N", 0.6667, 0.8333, 0.4058], ["N", 0.5, 0.0, 0.4058], ["N", 0.6667, 0.3333, 0.4058], ["N", 0.8333, 0.6667, 0.4058], ["N", 0.8333, 0.1667, 0.4058], ["Ga", 0.0, 0.5, 0.3653], ["Ga", 0.1667, 0.8333, 0.3653], ["Ga", 0.0, 0.0, 0.3653], ["Ga", 0.1667, 0.3333, 0.3653], ["Ga", 0.3333, 0.6667, 0.3653], ["Ga", 0.3333, 0.1667, 0.3653], ["Ga", 0.5, 0.5, 0.3653], ["Ga", 0.6667, 0.8333, 0.3653], ["Ga", 0.5, 0.0, 0.3653], ["Ga", 0.6667, 0.3333, 0.3653], ["Ga", 0.8333, 0.6667, 0.3653], ["Ga", 0.8333, 0.1667, 0.3653], ["N", 0.1667, 0.6667, 0.3521], ["N", 0.3333, 1.0, 0.3521], ["N", 0.1667, 0.1667, 0.3521], ["N", 0.3333, 0.5, 0.3521], ["N", 0.5, 0.8333, 0.3521], ["N", 0.5, 0.3333, 0.3521], ["N", 0.6667, 0.6667, 0.3521], ["N", 0.8333, 1.0, 0.3521], ["N", 0.6667, 0.1667, 0.3521], ["N", 0.8333, 0.5, 0.3521], ["N", 0.0, 0.8333, 0.3521], ["N", 1.0, 0.3333, 0.3521], ["H", 0.3333, 1.0, 0.331], ["H", 0.1667, 0.1667, 0.331], ["H", 0.3333, 0.5, 0.331], ["H", 0.5, 0.8333, 0.331], ["H", 0.6667, 0.6667, 0.331], ["H", 0.6667, 0.1667, 0.331], ["H", 0.8333, 0.5, 0.331], ["H", 0.0, 0.8333, 0.331], ["H", 1.0, 0.3333, 0.331], ["Ga", 0.0011, 0.4986, 0.0018], ["Ga", 0.1679, 0.8325, 0.9984], ["Ga", 0.9988, 0.9915, 0.0013], ["Ga", 0.1658, 0.3306, 0.0011], ["Ga", 0.3298, 0.6617, 0.9984], ["Ga", 0.334, 0.1668, 0.001], ["Ga", 0.5005, 0.4948, 0.9988], ["Ga", 0.666, 0.8304, 0.0065], ["Ga", 0.5015, 0.0022, 0.9983], ["Ga", 0.6705, 0.3295, 0.9994], ["Ga", 0.8327, 0.6646, 0.9984], ["Ga", 0.833, 0.1627, 0.9992], ["N", 0.1688, 0.6676, 0.013], ["N", 0.3336, 0.9983, 0.0125], ["N", 0.1655, 0.1642, 0.0137], ["N", 0.3346, 0.4979, 0.0124], ["N", 0.4976, 0.8316, 0.0116], ["N", 0.5034, 0.3316, 0.013], ["N", 0.6638, 0.6626, 0.0134], ["N", 0.8336, 0.9962, 0.0138], ["N", 0.6666, 0.1626, 0.0135], ["N", 0.8328, 0.4975, 0.0133], ["N", 0.0013, 0.827, 0.0137], ["N", 0.0002, 0.3304, 0.0139], ["Ga", 0.167, 0.6674, 0.0535], ["Ga", 0.333, 0.9994, 0.0532], ["Ga", 0.1668, 0.1667, 0.054], ["Ga", 0.3338, 0.5, 0.0532], ["Ga", 0.4979, 0.8334, 0.0537], ["Ga", 0.5011, 0.3333, 0.0535], ["Ga", 0.6667, 0.6644, 0.0542], ["Ga", 0.835, 0.0015, 0.0545], ["Ga", 0.6667, 0.1665, 0.0535], ["Ga", 0.8329, 0.4996, 0.0535], ["Ga", 0.0005, 0.8319, 0.0536], ["Ga", 0.9999, 0.3329, 0.0539], ["N", 0.0, 0.5, 0.0669], ["N", 0.1667, 0.8333, 0.0669], ["N", 0.0, 0.0, 0.0669], ["N", 0.1667, 0.3333, 0.0669], ["N", 0.3333, 0.6667, 0.0669], ["N", 0.3333, 0.1667, 0.0669], ["N", 0.5, 0.5, 0.0669], ["N", 0.6667, 0.8333, 0.0669], ["N", 0.5, 0.0, 0.0669], ["N", 0.6667, 0.3333, 0.0669], ["N", 0.8333, 0.6667, 0.0669], ["N", 0.8333, 0.1667, 0.0669], ["Ga", 0.0, 0.5, 0.1074], ["Ga", 0.1667, 0.8333, 0.1074], ["Ga", 0.0, 0.0, 0.1074], ["Ga", 0.1667, 0.3333, 0.1074], ["Ga", 0.3333, 0.6667, 0.1074], ["Ga", 0.3333, 0.1667, 0.1074], ["Ga", 0.5, 0.5, 0.1074], ["Ga", 0.6667, 0.8333, 0.1074], ["Ga", 0.5, 0.0, 0.1074], ["Ga", 0.6667, 0.3333, 0.1074], ["Ga", 0.8333, 0.6667, 0.1074], ["Ga", 0.8333, 0.1667, 0.1074], ["N", 0.1667, 0.6667, 0.1206], ["N", 0.3333, 1.0, 0.1206], ["N", 0.1667, 0.1667, 0.1206], ["N", 0.3333, 0.5, 0.1206], ["N", 0.5, 0.8333, 0.1206], ["N", 0.5, 0.3333, 0.1206], ["N", 0.6667, 0.6667, 0.1206], ["N", 0.8333, 1.0, 0.1206], ["N", 0.6667, 0.1667, 0.1206], ["N", 0.8333, 0.5, 0.1206], ["N", 0.0, 0.8333, 0.1206], ["N", 1.0, 0.3333, 0.1206], ["Ga", 0.1667, 0.6667, 0.1611], ["Ga", 0.3333, 1.0, 0.1611], ["Ga", 0.1667, 0.1667, 0.1611], ["Ga", 0.3333, 0.5, 0.1611], ["Ga", 0.5, 0.8333, 0.1611], ["Ga", 0.5, 0.3333, 0.1611], ["Ga", 0.6667, 0.6667, 0.1611], ["Ga", 0.8333, 1.0, 0.1611], ["Ga", 0.6667, 0.1667, 0.1611], ["Ga", 0.8333, 0.5, 0.1611], ["Ga", 0.0, 0.8333, 0.1611], ["Ga", 1.0, 0.3333, 0.1611], ["N", 0.0, 0.5, 0.1743], ["N", 0.1667, 0.8333, 0.1743], ["N", 0.0, 0.0, 0.1743], ["N", 0.1667, 0.3333, 0.1743], ["N", 0.3333, 0.6667, 0.1743], ["N", 0.3333, 0.1667, 0.1743], ["N", 0.5, 0.5, 0.1743], ["N", 0.6667, 0.8333, 0.1743], ["N", 0.5, 0.0, 0.1743], ["N", 0.6667, 0.3333, 0.1743], ["N", 0.8333, 0.6667, 0.1743], ["N", 0.8333, 0.1667, 0.1743], ["Ga", 0.0, 0.5, 0.2148], ["Ga", 0.1667, 0.8333, 0.2148], ["Ga", 0.0, 0.0, 0.2148], ["Ga", 0.1667, 0.3333, 0.2148], ["Ga", 0.3333, 0.6667, 0.2148], ["Ga", 0.3333, 0.1667, 0.2148], ["Ga", 0.5, 0.5, 0.2148], ["Ga", 0.6667, 0.8333, 0.2148], ["Ga", 0.5, 0.0, 0.2148], ["Ga", 0.6667, 0.3333, 0.2148], ["Ga", 0.8333, 0.6667, 0.2148], ["Ga", 0.8333, 0.1667, 0.2148], ["N", 0.1667, 0.6667, 0.228], ["N", 0.3333, 1.0, 0.228], ["N", 0.1667, 0.1667, 0.228], ["N", 0.3333, 0.5, 0.228], ["N", 0.5, 0.8333, 0.228], ["N", 0.5, 0.3333, 0.228], ["N", 0.6667, 0.6667, 0.228], ["N", 0.8333, 1.0, 0.228], ["N", 0.6667, 0.1667, 0.228], ["N", 0.8333, 0.5, 0.228], ["N", 0.0, 0.8333, 0.228], ["N", 1.0, 0.3333, 0.228], ["H", 0.3333, 1.0, 0.2491], ["H", 0.1667, 0.1667, 0.2491], ["H", 0.3333, 0.5, 0.2491], ["H", 0.5, 0.8333, 0.2491], ["H", 0.6667, 0.6667, 0.2491], ["H", 0.6667, 0.1667, 0.2491], ["H", 0.8333, 0.5, 0.2491], ["H", 0.0, 0.8333, 0.2491], ["H", 1.0, 0.3333, 0.2491], ["O", 0.2216, 0.7016, 0.8319], ["Ga", 0.5265, 0.8346, 0.6391], ["Mg", 0.3609, 0.6158, 0.6932], ["N", 0.2707, 0.272, 0.6737], ["O", 0.5972, 0.4715, 0.7582], ["Ga", 0.2527, 0.1053, 0.6958], ["Ga", 0.1141, 0.2584, 0.694], ["Ga", 0.5766, 0.875, 0.7345], ["Mg", 0.5217, 0.3322, 0.9405], ["O", 0.2587, 0.9308, 0.737], ["O", 0.4515, 0.6703, 0.867], ["O", 0.2774, 0.2994, 0.7597], ["O", 0.0875, 0.196, 0.8096], ["Mg", 0.5052, 0.3451, 0.6358], ["N", 0.4382, 0.3718, 0.8106], ["Ga", 0.6812, 0.6337, 0.9387], ["O", 0.9835, 0.8461, 0.8248], ["Ga", 0.6803, 0.1551, 0.9447], ["Ga", 0.7203, 0.9923, 0.8357], ["O", 0.6863, 0.1921, 0.7107], ["O", 0.9811, 0.4239, 0.8131], ["N", 0.4955, 0.995, 0.6231], ["Ga", 0.0544, 0.5148, 0.697], ["O", 0.7103, 0.6164, 0.8637], ["Mg", 0.7899, 0.3572, 0.8356], ["Ga", 0.7138, 0.3388, 0.6899], ["O", 0.1884, 0.836, 0.9588], ["O", 0.837, 0.7327, 0.7189], ["O", 0.1825, 0.4285, 0.8521], ["Ga", 0.5351, 0.1374, 0.8834], ["O", 0.4139, 0.7928, 0.7126], ["O", 0.9642, 0.6276, 0.6563], ["Ga", 0.169, 0.5261, 0.8212], ["O", 0.3269, 0.174, 0.9622], ["O", 0.8449, 0.2989, 0.7691], ["Ga", 0.6422, 0.8166, 0.7924], ["O", 0.503, 0.4852, 0.9606], ["O", 0.7601, 0.4642, 0.8057], ["O", 0.8435, 0.6601, 0.6159], ["Mg", 0.837, 0.9971, 0.6391], ["O", 0.1161, 0.704, 0.7043], ["Ga", 0.8065, 0.749, 0.8379], ["Ga", 0.6768, 0.1375, 0.6376], ["Mg", 0.7789, 0.0996, 0.6934], ["Mg", 0.6294, 0.7203, 0.8837], ["O", 0.4232, 0.1711, 0.9121], ["O", 0.1449, 0.5117, 0.6643], ["O", 0.9915, 0.9192, 0.7602], ["O", 0.1527, 0.3127, 0.9612], ["O", 0.9596, 0.1902, 0.6714], ["O", 0.5017, 0.186, 0.7688], ["Ga", 0.6175, 0.4963, 0.7966], ["O", 0.3364, 0.1561, 0.6211], ["O", 0.6898, 0.6873, 0.8062], ["O", 0.4527, 0.5307, 0.7147], ["O", 0.0804, 0.0841, 0.7112], ["O", 0.8672, 0.8281, 0.9088], ["Mg", 0.9927, 0.3324, 0.6406], ["O", 0.5707, 0.686, 0.9223], ["Ga", 0.9836, 0.8099, 0.6364], ["O", 0.6811, 0.4814, 0.9172], ["Mg", 0.9111, 0.2214, 0.8007], ["O", 0.027, 0.6619, 0.7773], ["N", 0.3037, 0.9885, 0.6768], ["Ga", 0.8336, 0.4901, 0.6323], ["O", 0.4608, 0.9711, 0.8684], ["O", 0.137, 0.0845, 0.9145], ["O", 0.0188, 0.9839, 0.9641], ["O", 0.6755, 0.9962, 0.6607], ["Ga", 0.9916, 0.3201, 0.9481], ["Mg", 0.9919, 0.9902, 0.7981], ["O", 0.1633, 0.8384, 0.6208], ["N", 0.8834, 0.4561, 0.8709], ["Mg", 0.1125, 0.2289, 0.8502], ["O", 0.4566, 0.6771, 0.6597], ["Mg", 0.6684, 0.1907, 0.751], ["Ga", 0.3895, 0.9968, 0.7676], ["Ga", 0.9222, 0.9824, 0.8909], ["Mg", 0.2755, 0.4669, 0.7483], ["O", 0.6775, 0.3219, 0.9605], ["O", 0.956, 0.8508, 0.6711], ["Ga", 0.0329, 0.5378, 0.8941], ["Mg", 0.3877, 0.5455, 0.9375], ["O", 0.6733, 0.8482, 0.6176], ["Mg", 0.1418, 0.646, 0.6364], ["O", 0.9855, 0.4832, 0.6156], ["O", 0.4604, 0.4707, 0.6177], ["O", 0.5064, 0.0248, 0.96], ["O", 0.5543, 0.8635, 0.8192], ["N", 0.8302, 0.6646, 0.9606], ["Ga", 0.7261, 0.4722, 0.8799], ["O", 0.1557, 0.3344, 0.6195], ["O", 0.8758, 0.4912, 0.7036], ["O", 0.4102, 0.2366, 0.7174], ["O", 0.7647, 0.9623, 0.7211], ["O", 0.1492, 0.4274, 0.715], ["O", 0.8111, 0.9915, 0.7998], ["O", 0.6657, 0.353, 0.6162], ["Ga", 0.916, 0.9266, 0.7256], ["O", 0.7986, 0.179, 0.8392], ["O", 0.7727, 0.8862, 0.8586], ["O", 0.5862, 0.7456, 0.7573], ["Ga", 0.4388, 0.295, 0.7543], ["Mg", 0.4081, 0.8041, 0.8488], ["O", 0.9705, 0.1488, 0.8786], ["Ga", 0.1691, 0.6605, 0.9428], ["O", 0.682, 0.1636, 0.907], ["Ga", 0.151, 0.1491, 0.9499], ["O", 0.0039, 0.9931, 0.6207], ["O", 0.5925, 0.3944, 0.6742], ["Ga", 0.3338, 0.9957, 0.6386], ["N", 0.5955, 0.2991, 0.8608], ["Ga", 0.1002, 0.8355, 0.7608], ["Ga", 0.2655, 0.3347, 0.7971], ["O", 0.0122, 0.4949, 0.9632], ["Ga", 0.2947, 0.8635, 0.7043], ["O", 0.2351, 0.9245, 0.7898], ["Ga", 0.4489, 0.2941, 0.8425], ["O", 0.787, 0.3104, 0.6564], ["Mg", 0.8571, 0.246, 0.883], ["O", 0.3169, 0.6772, 0.6167], ["O", 0.3112, 0.6443, 0.9605], ["O", 0.8364, 0.1629, 0.6177], ["Ga", 0.2951, 0.2219, 0.8969], ["O", 0.9738, 0.3652, 0.9137], ["Mg", 0.6425, 0.6295, 0.735], ["Mg", 0.1758, 0.1809, 0.6356], ["O", 0.5466, 0.9836, 0.7587], ["Mg", 0.8454, 0.5039, 0.9422], ["Mg", 0.3432, 0.0203, 0.9427], ["Ga", 0.4418, 0.3845, 0.6941], ["O", 0.0226, 0.6562, 0.9212], ["Mg", 0.3296, 0.5201, 0.6347], ["Ga", 0.9036, 0.4743, 0.7834], ["N", 0.8355, 0.1611, 0.961], ["O", 0.2194, 0.6025, 0.9057], ["Mg", 0.9906, 0.8197, 0.9384], ["O", 0.2744, 0.205, 0.8597], ["Mg", 0.1132, 0.7752, 0.8159], ["Ga", 0.3006, 0.5236, 0.8813], ["O", 0.2459, 0.4908, 0.7891], ["O", 0.3253, 0.4009, 0.906], ["Ga", 0.9382, 0.6939, 0.692]]}, "structure_after_r2scan": {"lattice_angstrom": [[9.567, 5.524, 0.0], [-9.567, 5.524, 0.0], [0.0, 0.0, 48.367]], "sites_fractional": [["Ga", 0.9967, 0.4984, 0.5773], ["Ga", 0.165, 0.8339, 0.5803], ["Ga", 0.9988, 0.0002, 0.581], ["Ga", 0.1657, 0.3373, 0.5806], ["Ga", 0.3285, 0.6684, 0.579], ["Ga", 0.3332, 0.1664, 0.5808], ["Ga", 0.494, 0.5013, 0.5817], ["Ga", 0.6656, 0.8344, 0.5805], ["Ga", 0.4987, 0.9992, 0.5819], ["Ga", 0.6647, 0.3348, 0.5783], ["Ga", 0.8294, 0.6661, 0.5786], ["Ga", 0.8334, 0.1675, 0.5786], ["N", 0.1615, 0.6691, 0.5659], ["N", 0.3325, 0.9999, 0.5677], ["N", 0.1666, 0.1675, 0.5681], ["N", 0.3303, 0.5017, 0.5664], ["N", 0.4992, 0.8355, 0.567], ["N", 0.4962, 0.3336, 0.5672], ["N", 0.6622, 0.6661, 0.5672], ["N", 0.8345, 0.0003, 0.5667], ["N", 0.6638, 0.1658, 0.567], ["N", 0.83, 0.5001, 0.5654], ["N", 0.9995, 0.8352, 0.5672], ["N", 0.9994, 0.3328, 0.5657], ["Ga", 0.1664, 0.6675, 0.526], ["Ga", 0.3337, 0.0001, 0.5269], ["Ga", 0.1667, 0.167, 0.5271], ["Ga", 0.3331, 0.5001, 0.5266], ["Ga", 0.5003, 0.8341, 0.5268], ["Ga", 0.499, 0.3337, 0.5267], ["Ga", 0.6652, 0.6663, 0.5268], ["Ga", 0.8337, 0.9996, 0.5265], ["Ga", 0.6658, 0.166, 0.5265], ["Ga", 0.8329, 0.5001, 0.5257], ["Ga", 0.0004, 0.834, 0.5266], ["Ga", 0.0005, 0.333, 0.5259], ["N", 0.0, 0.5, 0.5132], ["N", 0.1667, 0.8333, 0.5132], ["N", 0.0, 0.0, 0.5132], ["N", 0.1667, 0.3333, 0.5132], ["N", 0.3333, 0.6667, 0.5132], ["N", 0.3333, 0.1667, 0.5132], ["N", 0.5, 0.5, 0.5132], ["N", 0.6667, 0.8333, 0.5132], ["N", 0.5, 0.0, 0.5132], ["N", 0.6667, 0.3333, 0.5132], ["N", 0.8333, 0.6667, 0.5132], ["N", 0.8333, 0.1667, 0.5132], ["Ga", 0.0, 0.5, 0.4727], ["Ga", 0.1667, 0.8333, 0.4727], ["Ga", 0.0, 0.0, 0.4727], ["Ga", 0.1667, 0.3333, 0.4727], ["Ga", 0.3333, 0.6667, 0.4727], ["Ga", 0.3333, 0.1667, 0.4727], ["Ga", 0.5, 0.5, 0.4727], ["Ga", 0.6667, 0.8333, 0.4727], ["Ga", 0.5, 0.0, 0.4727], ["Ga", 0.6667, 0.3333, 0.4727], ["Ga", 0.8333, 0.6667, 0.4727], ["Ga", 0.8333, 0.1667, 0.4727], ["N", 0.1667, 0.6667, 0.4595], ["N", 0.3333, 1.0, 0.4595], ["N", 0.1667, 0.1667, 0.4595], ["N", 0.3333, 0.5, 0.4595], ["N", 0.5, 0.8333, 0.4595], ["N", 0.5, 0.3333, 0.4595], ["N", 0.6667, 0.6667, 0.4595], ["N", 0.8333, 1.0, 0.4595], ["N", 0.6667, 0.1667, 0.4595], ["N", 0.8333, 0.5, 0.4595], ["N", 0.0, 0.8333, 0.4595], ["N", 1.0, 0.3333, 0.4595], ["Ga", 0.1667, 0.6667, 0.419], ["Ga", 0.3333, 1.0, 0.419], ["Ga", 0.1667, 0.1667, 0.419], ["Ga", 0.3333, 0.5, 0.419], ["Ga", 0.5, 0.8333, 0.419], ["Ga", 0.5, 0.3333, 0.419], ["Ga", 0.6667, 0.6667, 0.419], ["Ga", 0.8333, 1.0, 0.419], ["Ga", 0.6667, 0.1667, 0.419], ["Ga", 0.8333, 0.5, 0.419], ["Ga", 0.0, 0.8333, 0.419], ["Ga", 1.0, 0.3333, 0.419], ["N", 0.0, 0.5, 0.4058], ["N", 0.1667, 0.8333, 0.4058], ["N", 0.0, 0.0, 0.4058], ["N", 0.1667, 0.3333, 0.4058], ["N", 0.3333, 0.6667, 0.4058], ["N", 0.3333, 0.1667, 0.4058], ["N", 0.5, 0.5, 0.4058], ["N", 0.6667, 0.8333, 0.4058], ["N", 0.5, 0.0, 0.4058], ["N", 0.6667, 0.3333, 0.4058], ["N", 0.8333, 0.6667, 0.4058], ["N", 0.8333, 0.1667, 0.4058], ["Ga", 0.0, 0.5, 0.3653], ["Ga", 0.1667, 0.8333, 0.3653], ["Ga", 0.0, 0.0, 0.3653], ["Ga", 0.1667, 0.3333, 0.3653], ["Ga", 0.3333, 0.6667, 0.3653], ["Ga", 0.3333, 0.1667, 0.3653], ["Ga", 0.5, 0.5, 0.3653], ["Ga", 0.6667, 0.8333, 0.3653], ["Ga", 0.5, 0.0, 0.3653], ["Ga", 0.6667, 0.3333, 0.3653], ["Ga", 0.8333, 0.6667, 0.3653], ["Ga", 0.8333, 0.1667, 0.3653], ["N", 0.1667, 0.6667, 0.3521], ["N", 0.3333, 1.0, 0.3521], ["N", 0.1667, 0.1667, 0.3521], ["N", 0.3333, 0.5, 0.3521], ["N", 0.5, 0.8333, 0.3521], ["N", 0.5, 0.3333, 0.3521], ["N", 0.6667, 0.6667, 0.3521], ["N", 0.8333, 1.0, 0.3521], ["N", 0.6667, 0.1667, 0.3521], ["N", 0.8333, 0.5, 0.3521], ["N", 0.0, 0.8333, 0.3521], ["N", 1.0, 0.3333, 0.3521], ["H", 0.3333, 1.0, 0.331], ["H", 0.1667, 0.1667, 0.331], ["H", 0.3333, 0.5, 0.331], ["H", 0.5, 0.8333, 0.331], ["H", 0.6667, 0.6667, 0.331], ["H", 0.6667, 0.1667, 0.331], ["H", 0.8333, 0.5, 0.331], ["H", 0.0, 0.8333, 0.331], ["H", 1.0, 0.3333, 0.331], ["Ga", 0.0026, 0.5002, 0.0017], ["Ga", 0.1706, 0.835, 0.9987], ["Ga", 0.0015, 0.9935, 0.0013], ["Ga", 0.1673, 0.3324, 0.0012], ["Ga", 0.3319, 0.6632, 0.9986], ["Ga", 0.3356, 0.169, 0.0011], ["Ga", 0.5008, 0.4967, 0.9988], ["Ga", 0.6679, 0.8324, 0.0063], ["Ga", 0.5037, 0.0045, 0.9984], ["Ga", 0.6715, 0.3319, 0.9994], ["Ga", 0.8333, 0.6674, 0.9986], ["Ga", 0.8348, 0.1654, 0.999], ["N", 0.1705, 0.6694, 0.0131], ["N", 0.336, 0.0006, 0.0127], ["N", 0.1674, 0.1662, 0.014], ["N", 0.3351, 0.4995, 0.0129], ["N", 0.4995, 0.8338, 0.0118], ["N", 0.5048, 0.3332, 0.0132], ["N", 0.6649, 0.6643, 0.0137], ["N", 0.836, 0.9986, 0.0136], ["N", 0.6686, 0.1652, 0.0135], ["N", 0.8346, 0.4997, 0.0132], ["N", 0.0038, 0.8293, 0.0139], ["N", 0.0016, 0.3322, 0.014], ["Ga", 0.1671, 0.6677, 0.0534], ["Ga", 0.3333, 0.9998, 0.0532], ["Ga", 0.1671, 0.167, 0.054], ["Ga", 0.3338, 0.5, 0.0533], ["Ga", 0.4981, 0.8337, 0.0536], ["Ga", 0.5012, 0.3335, 0.0534], ["Ga", 0.6666, 0.6645, 0.0541], ["Ga", 0.8353, 0.0018, 0.0543], ["Ga", 0.6669, 0.1669, 0.0534], ["Ga", 0.8331, 0.4998, 0.0533], ["Ga", 0.0008, 0.8321, 0.0536], ["Ga", 0.0001, 0.3332, 0.0538], ["N", 0.0, 0.5, 0.0669], ["N", 0.1667, 0.8333, 0.0669], ["N", 0.0, 0.0, 0.0669], ["N", 0.1667, 0.3333, 0.0669], ["N", 0.3333, 0.6667, 0.0669], ["N", 0.3333, 0.1667, 0.0669], ["N", 0.5, 0.5, 0.0669], ["N", 0.6667, 0.8333, 0.0669], ["N", 0.5, 0.0, 0.0669], ["N", 0.6667, 0.3333, 0.0669], ["N", 0.8333, 0.6667, 0.0669], ["N", 0.8333, 0.1667, 0.0669], ["Ga", 0.0, 0.5, 0.1074], ["Ga", 0.1667, 0.8333, 0.1074], ["Ga", 0.0, 0.0, 0.1074], ["Ga", 0.1667, 0.3333, 0.1074], ["Ga", 0.3333, 0.6667, 0.1074], ["Ga", 0.3333, 0.1667, 0.1074], ["Ga", 0.5, 0.5, 0.1074], ["Ga", 0.6667, 0.8333, 0.1074], ["Ga", 0.5, 0.0, 0.1074], ["Ga", 0.6667, 0.3333, 0.1074], ["Ga", 0.8333, 0.6667, 0.1074], ["Ga", 0.8333, 0.1667, 0.1074], ["N", 0.1667, 0.6667, 0.1206], ["N", 0.3333, 1.0, 0.1206], ["N", 0.1667, 0.1667, 0.1206], ["N", 0.3333, 0.5, 0.1206], ["N", 0.5, 0.8333, 0.1206], ["N", 0.5, 0.3333, 0.1206], ["N", 0.6667, 0.6667, 0.1206], ["N", 0.8333, 1.0, 0.1206], ["N", 0.6667, 0.1667, 0.1206], ["N", 0.8333, 0.5, 0.1206], ["N", 0.0, 0.8333, 0.1206], ["N", 1.0, 0.3333, 0.1206], ["Ga", 0.1667, 0.6667, 0.1611], ["Ga", 0.3333, 1.0, 0.1611], ["Ga", 0.1667, 0.1667, 0.1611], ["Ga", 0.3333, 0.5, 0.1611], ["Ga", 0.5, 0.8333, 0.1611], ["Ga", 0.5, 0.3333, 0.1611], ["Ga", 0.6667, 0.6667, 0.1611], ["Ga", 0.8333, 1.0, 0.1611], ["Ga", 0.6667, 0.1667, 0.1611], ["Ga", 0.8333, 0.5, 0.1611], ["Ga", 0.0, 0.8333, 0.1611], ["Ga", 1.0, 0.3333, 0.1611], ["N", 0.0, 0.5, 0.1743], ["N", 0.1667, 0.8333, 0.1743], ["N", 0.0, 0.0, 0.1743], ["N", 0.1667, 0.3333, 0.1743], ["N", 0.3333, 0.6667, 0.1743], ["N", 0.3333, 0.1667, 0.1743], ["N", 0.5, 0.5, 0.1743], ["N", 0.6667, 0.8333, 0.1743], ["N", 0.5, 0.0, 0.1743], ["N", 0.6667, 0.3333, 0.1743], ["N", 0.8333, 0.6667, 0.1743], ["N", 0.8333, 0.1667, 0.1743], ["Ga", 0.0, 0.5, 0.2148], ["Ga", 0.1667, 0.8333, 0.2148], ["Ga", 0.0, 0.0, 0.2148], ["Ga", 0.1667, 0.3333, 0.2148], ["Ga", 0.3333, 0.6667, 0.2148], ["Ga", 0.3333, 0.1667, 0.2148], ["Ga", 0.5, 0.5, 0.2148], ["Ga", 0.6667, 0.8333, 0.2148], ["Ga", 0.5, 0.0, 0.2148], ["Ga", 0.6667, 0.3333, 0.2148], ["Ga", 0.8333, 0.6667, 0.2148], ["Ga", 0.8333, 0.1667, 0.2148], ["N", 0.1667, 0.6667, 0.228], ["N", 0.3333, 1.0, 0.228], ["N", 0.1667, 0.1667, 0.228], ["N", 0.3333, 0.5, 0.228], ["N", 0.5, 0.8333, 0.228], ["N", 0.5, 0.3333, 0.228], ["N", 0.6667, 0.6667, 0.228], ["N", 0.8333, 1.0, 0.228], ["N", 0.6667, 0.1667, 0.228], ["N", 0.8333, 0.5, 0.228], ["N", 0.0, 0.8333, 0.228], ["N", 1.0, 0.3333, 0.228], ["H", 0.3333, 1.0, 0.2491], ["H", 0.1667, 0.1667, 0.2491], ["H", 0.3333, 0.5, 0.2491], ["H", 0.5, 0.8333, 0.2491], ["H", 0.6667, 0.6667, 0.2491], ["H", 0.6667, 0.1667, 0.2491], ["H", 0.8333, 0.5, 0.2491], ["H", 0.0, 0.8333, 0.2491], ["H", 1.0, 0.3333, 0.2491], ["O", 0.2241, 0.7119, 0.8345], ["Ga", 0.5361, 0.8572, 0.639], ["Mg", 0.4558, 0.6883, 0.6967], ["N", 0.2857, 0.2914, 0.6725], ["O", 0.5996, 0.4925, 0.7589], ["Ga", 0.27, 0.1263, 0.6948], ["Ga", 0.1214, 0.2675, 0.6918], ["Ga", 0.6136, 0.9197, 0.7382], ["Mg", 0.5315, 0.3521, 0.9406], ["O", 0.2766, 0.9408, 0.7383], ["O", 0.4469, 0.6747, 0.8665], ["O", 0.2721, 0.3194, 0.7605], ["O", 0.097, 0.2114, 0.8111], ["Mg", 0.5048, 0.3469, 0.6355], ["N", 0.4466, 0.3966, 0.8122], ["Ga", 0.7229, 0.6737, 0.9335], ["O", 0.9984, 0.864, 0.8268], ["Ga", 0.6827, 0.1609, 0.9447], ["Ga", 0.7356, 0.001, 0.8377], ["O", 0.7086, 0.214, 0.7123], ["O", 0.9749, 0.4326, 0.8167], ["N", 0.4993, 0.0047, 0.6226], ["Ga", 0.0651, 0.5211, 0.6955], ["O", 0.7182, 0.6253, 0.8639], ["Mg", 0.7872, 0.3639, 0.8365], ["Ga", 0.7304, 0.3557, 0.6902], ["O", 0.1964, 0.8422, 0.9591], ["O", 0.8705, 0.7575, 0.721], ["O", 0.1744, 0.4333, 0.8551], ["Ga", 0.5367, 0.1475, 0.8839], ["O", 0.459, 0.8441, 0.7142], ["O", 0.971, 0.6352, 0.6562], ["Ga", 0.1621, 0.5334, 0.825], ["O", 0.328, 0.1752, 0.9626], ["O", 0.8964, 0.3305, 0.7675], ["Ga", 0.6573, 0.8312, 0.7941], ["O", 0.4981, 0.4868, 0.9615], ["O", 0.7588, 0.461, 0.8039], ["O", 0.8433, 0.6613, 0.6164], ["Mg", 0.8443, 0.0127, 0.6391], ["O", 0.1426, 0.7145, 0.7023], ["Ga", 0.8202, 0.7612, 0.8389], ["Ga", 0.6807, 0.1548, 0.6367], ["Mg", 0.7946, 0.1185, 0.6925], ["Mg", 0.6236, 0.7217, 0.8812], ["O", 0.4292, 0.1861, 0.9129], ["O", 0.136, 0.4997, 0.6625], ["O", 0.0156, 0.9455, 0.7618], ["O", 0.1511, 0.3119, 0.962], ["O", 0.9699, 0.1828, 0.6677], ["O", 0.5122, 0.2155, 0.7673], ["Ga", 0.6249, 0.5099, 0.7968], ["O", 0.3352, 0.1595, 0.6209], ["O", 0.7064, 0.7015, 0.807], ["O", 0.5244, 0.5726, 0.7082], ["O", 0.0998, 0.1022, 0.7108], ["O", 0.8834, 0.834, 0.912], ["Mg", 0.9951, 0.3353, 0.6392], ["O", 0.5872, 0.702, 0.9209], ["Ga", 0.987, 0.8129, 0.6366], ["O", 0.6925, 0.4973, 0.9173], ["Mg", 0.9202, 0.2336, 0.8043], ["O", 0.0416, 0.6834, 0.7798], ["N", 0.3216, 0.0068, 0.6771], ["Ga", 0.8367, 0.4935, 0.6331], ["O", 0.4461, 0.9764, 0.8708], ["O", 0.138, 0.0966, 0.9139], ["O", 0.026, 0.9874, 0.9643], ["O", 0.6815, 0.0136, 0.6607], ["Ga", 0.9953, 0.3241, 0.9479], ["Mg", 0.0078, 0.0075, 0.7998], ["O", 0.1669, 0.8437, 0.6207], ["N", 0.8866, 0.4617, 0.8718], ["Mg", 0.1172, 0.2372, 0.8517], ["O", 0.447, 0.7008, 0.6592], ["Mg", 0.6949, 0.2283, 0.7525], ["Ga", 0.4107, 0.0258, 0.7681], ["Ga", 0.9352, 0.9888, 0.8934], ["Mg", 0.1346, 0.3928, 0.7554], ["O", 0.6798, 0.3277, 0.9605], ["O", 0.9793, 0.8641, 0.6716], ["Ga", 0.036, 0.5438, 0.8946], ["Mg", 0.4098, 0.5642, 0.9379], ["O", 0.6782, 0.8589, 0.6179], ["Mg", 0.1433, 0.647, 0.6366], ["O", 0.985, 0.4875, 0.6151], ["O", 0.4637, 0.4796, 0.6187], ["O", 0.5108, 0.0298, 0.9603], ["O", 0.5673, 0.8737, 0.8215], ["N", 0.8381, 0.6731, 0.9611], ["Ga", 0.7319, 0.4803, 0.8803], ["O", 0.157, 0.3352, 0.6187], ["O", 0.891, 0.5105, 0.7041], ["O", 0.419, 0.261, 0.7172], ["O", 0.7943, 0.9931, 0.7219], ["O", 0.1063, 0.3973, 0.7154], ["O", 0.826, 0.006, 0.8024], ["O", 0.6674, 0.3459, 0.6169], ["Ga", 0.941, 0.9498, 0.7266], ["O", 0.7995, 0.186, 0.8407], ["O", 0.7814, 0.8908, 0.8607], ["O", 0.6196, 0.7794, 0.7578], ["Ga", 0.4379, 0.3204, 0.7535], ["Mg", 0.4133, 0.8175, 0.8499], ["O", 0.9689, 0.1474, 0.8787], ["Ga", 0.1766, 0.665, 0.9426], ["O", 0.6856, 0.1733, 0.907], ["Ga", 0.1554, 0.1536, 0.9502], ["O", 0.004, 0.9947, 0.6204], ["O", 0.6046, 0.396, 0.6722], ["Ga", 0.3363, 0.0016, 0.6385], ["N", 0.5978, 0.3089, 0.8611], ["Ga", 0.1199, 0.8566, 0.7625], ["Ga", 0.2758, 0.3581, 0.7982], ["O", 0.0172, 0.4983, 0.9633], ["Ga", 0.3155, 0.8823, 0.7047], ["O", 0.2566, 0.948, 0.7911], ["Ga", 0.4539, 0.3098, 0.843], ["O", 0.802, 0.3209, 0.6572], ["Mg", 0.8627, 0.2546, 0.8833], ["O", 0.307, 0.6702, 0.6158], ["O", 0.3187, 0.6504, 0.9607], ["O", 0.836, 0.1709, 0.6168], ["Ga", 0.3023, 0.2357, 0.8977], ["O", 0.9893, 0.3704, 0.9131], ["Mg", 0.6736, 0.6555, 0.7361], ["Mg", 0.174, 0.1841, 0.6361], ["O", 0.5786, 0.0231, 0.7628], ["Mg", 0.8488, 0.5101, 0.9432], ["Mg", 0.3526, 0.0294, 0.9426], ["Ga", 0.4625, 0.4054, 0.692], ["O", 0.0257, 0.6594, 0.9223], ["Mg", 0.3259, 0.5248, 0.6371], ["Ga", 0.9218, 0.4956, 0.7856], ["N", 0.8375, 0.1664, 0.9607], ["O", 0.2254, 0.617, 0.9062], ["Mg", 0.0102, 0.8239, 0.9408], ["O", 0.2808, 0.2186, 0.8605], ["Mg", 0.1333, 0.8009, 0.8175], ["Ga", 0.3005, 0.5317, 0.8828], ["O", 0.2188, 0.4892, 0.7917], ["O", 0.3361, 0.4155, 0.9068], ["Ga", 0.9609, 0.7101, 0.6926]]}, "definitions": "The barrier for holes is the channel's valence edge less the insulator's, and that for electrons is the insulator's conduction edge less the channel's. By our own rule, the glass's valence edge passes over one filled level for every 20 anions, which in oxides usually puts it 0.2 to 0.7 eV under the highest, and with nitrogen can put it further. Its conduction edge passes over up to as many empty levels that are spread over fewer than ten atoms.", "run_times": ["r²SCAN and HSE06 on the channel's crystal (4 atoms): 11 s on 16 vCPUs (Intel Xeon).", "melt, quench and vibrations of the glass with PET-MAD, 6 runs (130 atoms): 2,520 to 3,074 s each on 4 vCPUs (AMD EPYC).", "r²SCAN relaxation of the glass in the DFT code, 6 runs (130 atoms): 175 to 736 s each on 16 vCPUs (Intel Xeon).", "levels of the glass in the DFT code, once with HSE06 and twice with dielectric-dependent PBE0, 6 runs (130 atoms): 606 to 897 s each on 16 vCPUs (Intel Xeon).", "melt and quench of the insulator on the channel with PET-MAD, 10 runs (311 atoms): 611 to 3,548 s each on 16 vCPUs (AMD EPYC, Intel Xeon).", "r²SCAN relaxation of the stack in the DFT code, 10 runs (401 atoms): 311 to 645 s each on 16 vCPUs (AMD EPYC, Intel Xeon)."]}